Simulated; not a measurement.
{"formula": "Mn6O7F5", "space_group": "P1", "property": "effective masses", "method": {"name": "r²SCAN+U without spin–orbit coupling or phonons, as the bare bands' conductivity masses, averaged over each edge's carriers at 300 K", "program": "The DFT code and BoltzTraP2 26.3.1"}, "notes": ["A carrier's mass is the harmonic mean over directions.", "The distance to the next band is the least at one k-point, among the states within 0.1 eV of the edge.", "A density-of-states mass is that of one band with both spins which would hold as many carriers.", "The moments are held in their order, which a real crystal may have lost at 300 K. Another order, even of nearly the same energy, can halve or double a heavy mass.", "These masses can depend strongly on the U, and with the same U two codes differed by a quarter in one of our tests. Real carriers in such a crystal may hop as small polarons, which are left out.", "Coordinates of k are in the reciprocal axes of the conventional cell.", "The remaining notes are on the crystal's structure and ground state.", "In our tests on oxides, the gap in r²SCAN with a U missed measured ones by 0.5 eV on average, and was about as often too wide as too narrow.", "r²SCAN+U can choose the wrong magnetic order, or give one to a crystal that really has none."], "caution": "Some of these results are doubtful; see the notes after them.", "values": {"electron_mass_mₑ": 2.4, "electron_masses_by_direction_mₑ": {"at 10° from [1−10]": 1.1, "at 11° from the normal to the ab plane": 3.9, "at 9° from [110]": 15}, "electron_density_of_states_mass_mₑ": 3.3, "effective_density_of_conduction_states_at_300_K_per_cm3": 1.5e+20, "conduction_bottom_at": "zone-boundary point k = (0, 0, 0.5)", "distance_to_the_next_conduction_band_of_its_spin_eV": 0.5, "distance_to_the_conduction_bottom_of_the_other_spin_eV": 1.13, "hole_mass_mₑ": 5.3, "hole_masses_by_direction_mₑ": {"at 15° from [101]": 3.2, "at 23° from the normal to the bc plane": 6.9, "at 13° from b": 9.1}, "hole_density_of_states_mass_mₑ": 5.5, "effective_density_of_valence_states_at_300_K_per_cm3": 3.3e+20, "valence_top_at": "zone-boundary point k = (0, 0.5, 0)", "distance_to_the_next_valence_band_of_its_spin_eV": 0.14, "distance_to_the_valence_top_of_the_other_spin_eV": 0.41}, "structure": {"cell": {"a": 4.691, "b": 5.556, "c": 7.595, "alpha": 83.97, "beta": 85.81, "gamma": 84.75}, "sites": [["Mn", "1a", 0, 0, 0], ["Mn", "1a", 0.0004, 0.6592, 0.352], ["Mn", "1a", 0.5036, 0.5034, 0.0156], ["Mn", "1a", 0.5356, 0.8453, 0.6894], ["Mn", "1a", 0.5449, 0.1863, 0.3419], ["Mn", "1a", 0.9811, 0.3467, 0.6824], ["O", "1a", 0.3176, 0.4631, 0.2481], ["O", "1a", 0.3254, 0.81, 0.9119], ["O", "1a", 0.7006, 0.8757, 0.4501], ["O", "1a", 0.7024, 0.2037, 0.1071], ["O", "1a", 0.7129, 0.5446, 0.7875], ["O", "1a", 0.8321, 0.0676, 0.7743], ["O", "1a", 0.83, 0.3829, 0.4677], ["F", "1a", 0.1746, 0.9505, 0.2374], ["F", "1a", 0.2013, 0.3141, 0.8904], ["F", "1a", 0.2034, 0.623, 0.598], ["F", "1a", 0.3138, 0.1483, 0.5782], ["F", "1a", 0.8154, 0.6955, 0.1126]], "relaxed_in": "r²SCAN+U (U = 1.7 eV on Mn)", "starting_structure": "a calculated one from the Materials Project"}, "ground_state": {"method": "r²SCAN+U", "program": "dft", "energy_above_hull_meV_per_atom": 44, "magnetic_order": "ferrimagnetic"}, "notes_on_the_results": {"notes": ["HSE06 puts the conduction bottom at zone-boundary point k = (0.5, 0.5, 0.5), so the electrons' masses may differ from these.", "The gap of these bands, 0.70 eV, is well under HSE06's, 2.05, but HSE06 can overstate the gaps of such compounds, so either may be the nearer.", "The remaining notes are on the crystal's structure and ground state.", "Another structure of this formula, one from the Materials Project in space group Cm, lies 18 meV per atom below the crystal."], "on_the_method": {"known_error": "We have no test on magnets or on bands as narrow as its holes', whose masses depend strongly on the functional and the U, and whose real carriers often hop as small polarons."}}, "run_times": {"this_property": ["r²SCAN+U single point with band energies, 5 runs (18 atoms, 216 k-points, spin-polarised): from 39 s (bands at 271 k-points) to 2.4 min (bands at 320 k-points) on 16 vCPUs, summing to 7.9 min.", "BoltzTraP2, band interpolation and Boltzmann transport (18 atoms, 5 bands, 675 irreducible k-points): 16 s on 4 vCPUs (AMD EPYC).", "Together these used 2.1 vCPU-hours."]}}